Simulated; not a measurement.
{"formula": "YIn4I7", "space_group": "C2/m", "property": "Bader charges", "method": {"name": "r²SCAN+rVV10, with Bader's analysis of the density", "program": "our DFT code", "known_error": "In our tests on over 100 crystals, our DFT code's and VASP's mean charges of an element differed by 0.01 e in the median, and by about 0.3 e at most, in perchlorates, where our DFT code's match a calculation with all the electrons."}, "notes": ["Sites are numbered by element in the order of the structure's list, and are given only where an element's atoms differ by 0.05 e or more.", "A Bader charge is not an oxidation state: in a salt it's usually smaller, and in an alloy it also counts how the atoms share the space.", "Our own script averages the atoms' charges, and gives any maximum of the density on a bond between two like atoms of a non-metal or metalloid to those atoms.", "The values leave out spin–orbit coupling.", "The remaining notes are on the crystal's structure and ground state.", "The gap of a halide in r²SCAN+rVV10 is typically 25 to 35% too narrow, by our tests."], "caution": "The crystal's structure or ground state is in some doubt; see the notes after the results.", "structure": {"cell": {"a": 21.146, "b": 5.846, "c": 8.12, "beta": 105.59}, "sites": [["Y", "2a", 0, 0, 0], ["In", "4i", 0.3078, 0, 0.7561], ["In", "4i", 0.4246, 0, 0.3603], ["I", "2b", 0, 0.5, 0], ["I", "4i", 0.0799, 0, 0.3666], ["I", "4i", 0.1254, 0, 0.8902], ["I", "4i", 0.2765, 0, 0.3427]], "relaxed_in": "r²SCAN+rVV10", "starting_structure": "a calculated one from the Alexandria database"}, "values": {"mean_charges_e": {"Y": 1.95, "In": 0.65, "I": -0.65}, "charges_of_unlike_sites_e": {"I1": -0.7, "I2": -0.67, "I3": -0.67, "I4": -0.58}, "mean_basin_volumes_Å3": {"Y": 15.4, "In": 33.5, "I": 47.7}}, "ground_state": {"method": "r²SCAN+rVV10", "program": "our DFT code", "energy_above_hull_meV_per_atom": 67, "magnetic_order": "none"}, "notes_on_the_results": {"notes": ["The remaining notes are on the crystal's structure and ground state.", "The crystal's strongest bonds, judged by their lengths, formed layers before its relaxation, and now form a three-dimensional network."]}, "run_times": {"this_property": ["Our DFT code, r²SCAN+rVV10 single point with Bader charges (12 atoms, 100 k-points): 18 s on 16 vCPUs (Intel Xeon)."]}}